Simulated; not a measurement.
{"formula": "PrBO3", "space_group": "Pnma", "property": "point defect", "of": {"defect": "interstitial O"}, "method": {"name": "DD-RSH-CAM supercell at one k-point, with the atoms held where r²SCAN left them after a search in PBEsol, and corrected for its size", "program": "VASP 6.6.1, with our DFT code for the band gap and the permittivities, and pydefect 0.10.1 for the correction"}, "notes": ["Charges from +2 to −2 were calculated, in a supercell of 80 atoms whose images lie 10.1 Å apart. There, at one mean-value k-point, away from Γ, VASP relaxed 16 defect structures with PBEsol, and then, with r²SCAN, the best at each charge that the defect held. A relaxation stops, often at its first step in the second functional, once it is predicted to gain under 4 meV more in the first or 8 meV in the second, and that gain is counted. One that runs out of steps may have up to 50 meV left. The size correction (after Kumagai and Oba) uses a static permittivity of 11.2 to 14.6 by axis.", "VASP then ran DD-RSH-CAM on five of the defect's structures and on the perfect cell, with the atoms held. Those are the states that were stable in r²SCAN or might become so, and the hybrid hasn't tested any other charge. The valence-band top is the perfect cell's highest level, moved by r²SCAN's step from its k-point to the true top, and the gap of 8.0 eV is DD-RSH-CAM's by our DFT code. The 4f electrons of Pr are held in the core, so any band edge, level or trapping that they would bring is left out. DD-RSH-CAM's share of exact exchange falls from 100% at short range to 28% at long range, which is the inverse of the crystal's electronic permittivity, and is half way between at 0.3 Å.", "A real Pr ion may take a hole itself, and turn tetravalent, so a state or level that has holes on other atoms may not be real.", "Each charge's spin was chosen at a k-point that splits degenerate levels, and in PBEsol unless another came close there, so a higher one may be the true one. Only its likeliest places were calculated, so a lower one may have been missed. Only the nearest neighbours are listed, so longer bonds may be left out.", "In our tests on nine oxides of Zn, Cd or main-group metals, DD-RSH-CAM's gap was always wider than the measured one, by 0.7 eV on average. So this gap may be too wide, and levels may lie nearer one edge or both than is given.", "The remaining notes are on the crystal's structure and ground state.", "Pr is calculated as trivalent, with its 4f electrons held in the core, so their moment and levels are left out. Its PAW file is pslibrary's, regenerated with an added f projector that was set by agreement with VASP.", "Pr's filled 4f level can really lie above the anions' bands, and narrow the gap greatly.", "The gap in r²SCAN is usually too narrow, unless a real 4f level lies inside it."], "caution": "Some of these results are doubtful; see the notes after them.", "structure": {"cell": {"a": 5.799, "b": 5.074, "c": 8.178}, "sites": [["Pr", "4c", 0.2428, 0.25, 0.0846], ["B", "4c", 0.0837, 0.25, 0.7384], ["O", "4c", 0.0992, 0.25, 0.5717], ["O", "8d", 0.0878, 0.0167, 0.8234]], "relaxed_in": "r²SCAN", "starting_structure": "a calculated one from the Materials Project"}, "values": {"host_band_gap_eV": 8.03, "stable_charges": [1, 0, -2], "further_charges_may_be_stable": true, "transition_levels": [{"charges": "+1/0", "above_valence_band_eV": 1.74, "below_conduction_band_eV": 6.29}, {"charges": "0/-2", "above_valence_band_eV": 3.61, "below_conduction_band_eV": 4.42}]}, "ground_state": {"method": "r²SCAN", "program": "our DFT code", "energy_above_hull_meV_per_atom": 0, "magnetic_order_without_4f_moments": "none"}, "notes_on_the_results": {"notes": ["The study in r²SCAN has these doubts. At a charge of +2, but for the move of the valence-band top to HSE06's, holes are bound hardly more deeply than in the perfect crystal, if at all, and may lie on the host. So that charge isn't counted. Whether a charge more positive than +1 is stable isn't known, since that turns on an energy that this method can't give. The hybrid ran only on its structures, so a level beside a charge of +2 isn't settled here either.", "As the Fermi level rises through the gap, the defect's charge goes from +1 to 0, then −2. (+1/0) lies 1.74 eV above the valence-band top and 6.29 eV below the conduction-band bottom. (0/−2) lies 3.61 eV above the valence-band top and 4.42 eV below the conduction-band bottom. It takes more than one electron at once (negative U), and there the charge −1 lies 0.56 eV higher.", "Counting from the valence-band top, the study from r²SCAN's energies, in HSE06's gap of 6.3 eV, has (+2/+1) at 0.09 eV; (+1/0) at 0.95 eV; (0/−2) at 2.36 eV. That puts (+2/+1) 6.26 eV, (+1/0) 5.39 eV and (0/−2) 3.99 eV below HSE06's conduction-band bottom. Not all of that study's levels are settled.", "At a charge of −2, it has 2 B at 1.49 to 1.51 Å, and one O atom has moved 1.0 Å away from it. At a charge of 0, it has 1 O at 1.45 Å. At a charge of +1, with one unpaired electron and 64% of the atoms' spin on one O, it has 1 O at 1.39 Å.", "At a charge of +1, DD-RSH-CAM leaves a force of 2.3 eV/Å, net of any in the perfect cell, on an atom, so that state might gain up to some tenths of an eV by relaxing.", "The remaining notes are on the crystal's structure and ground state.", "Only estimates put some other structures of this formula higher, so one may still be lower. They rest on stored DFT results in VASP's r²SCAN, shifted by a fit to the scale of our DFT code's r²SCAN. Only the shift depends on structures that a learned potential relaxed."], "on_the_method": {"known_error": "This sort of defect wasn't checked systematically, but donors' levels deeper than 0.1 eV were 0.4 eV from measured ones on average, and anion vacancies' 0.2 eV."}}, "run_times": {"this_property": ["Our DFT code, r²SCAN DFPT permittivity and Born charges with their ground state (20 atoms, 36 k-points, 144-point k-mesh for the field's response in a reduced basis): 95 s on 16 vCPUs (AMD EPYC).", "Our DFT code, RPA@r²SCAN dielectric matrix at one q-point with its ground state (20 atoms, 2 k-points, 1,004 empty bands, 150 eV screening cutoff): 21 s on 16 vCPUs (Intel Xeon).", "Our DFT code, DD-RSH-CAM single point (20 atoms, 24 k-points): 27 s on 16 vCPUs (AMD EPYC).", "Our DFT code, DD-RSH-CAM's screened stand-in single point with band energies (20 atoms, 24 k-points, bands at 1 k-point): 48 s on 16 vCPUs (Intel Xeon).", "Our DFT code, r²SCAN single point (20 atoms, 36 k-points): 9 s on 4 vCPUs (AMD EPYC).", "Our DFT code, HSE06 single point with band energies (20 atoms, 24 k-points, bands at 1 k-point): 40 s on 16 vCPUs (AMD EPYC).", "Our DFT code, r²SCAN single point with band energies (20 atoms, 90 k-points, bands at 4 k-points): 12 s on 4 vCPUs (AMD EPYC).", "Our DFT code, r²SCAN DFPT Γ-point phonons, permittivity and Born charges with their ground state (20 atoms, 36 k-points, 144-point k-mesh for the field's response in a reduced basis): 3.3 min on 16 vCPUs (AMD EPYC).", "pydefect, finite-size charge corrections, 20 runs: 2 to 3 s each on 4 vCPUs, summing to 45 s.", "Its runs, timed or not, include those on the perfect crystal, and the semilocal search for the defect's structures."]}}